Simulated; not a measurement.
{"formula": "ErSCl", "space_group": "Pmmn", "property": "lattice thermal conductivity", "of": {"temperature_K": 600}, "method": {"name": "the phonons' Boltzmann equation with three-phonon, four-phonon and isotope scattering, and wave-like tunnelling between branches, on forces from r²SCAN+rVV10", "program": "Our DFT code, phono3py 4.13 and FourPhonon 1.3, with our own scripts for the force constants", "known_error": "In our test of r²SCAN+rVV10 near 300 K on 14 crystals of layers or chains, and none of molecules, it was typically a factor of 1.4 from the measured value, and mostly too high."}, "notes": ["The crystal is taken as perfectly ordered, and any mixing of its elements on one kind of site, as in a solid solution, would usually lower the conductivity, and greatly if their masses differ widely.", "The conductivity is a mean over directions, for the perfect lattice as it is at 0 K, whether or not that survives to this temperature.", "The force constants were fitted to the forces in 156 randomly displaced supercells, with Born charges found by perturbation theory in our DFT code with r²SCAN.", "Across weak bonds the value is the least sure: in three layered crystals, other random supercells moved it by 11 to 24%, and the ratio of the best direction to the worst by up to 37%.", "The strongest bonds set the cubic forces' share, which says little of a loosely held atom.", "The carriers' medians are weighted by the heat that each mode carries, and that of the free path needn't be the product of the other two. These medians follow whichever modes still carry the heat, so more scattering can raise them.", "The carriers' speed along a direction is only its part that way, and the figures that name no direction are of the mean.", "Branches are counted from the lowest at each wavevector.", "The phonons' mesh has 1,989 wavevectors, and a listed mode's share of the heat is that of all its equivalent wavevectors together. The modes nearest Γ also stand for the longer waves that the mesh misses, so their shares, and those of the lowest frequencies, depend on the mesh. The four-phonon rates are sampled at random, so the lifetime and share of a mode that is scattered mostly that way can be far off.", "Tunnelling between branches is in the conductivity, and is left out of the shares of the heat and of the medians.", "The grains' walls are taken to scatter every phonon. The values by axis within one grain have the bulk crystal's tunnelling.", "The 4f levels of Er, which scatter phonons and hold heat in a real crystal, are left out.", "Wavevectors q are in the reciprocal axes of the conventional cell.", "Our tests of these vibrations against measurement had no crystal with a partly filled 4f shell in the core.", "The remaining notes are on the crystal's structure and ground state.", "Er is calculated as trivalent, with its 4f electrons held in the core, so their moment and levels are left out. Its PAW file is pslibrary's, regenerated with an added f projector that was set by agreement with VASP.", "The gap in r²SCAN+rVV10 is usually too narrow, but the 4f levels that are left out, above all Pr's and Tb's, can really lie inside a wide gap, and make the real one narrower still."], "caution": "Some of these results are doubtful; see the notes after them.", "values": {"conductivity_W_per_m_K": 2.4, "conductivity_by_axis_W_per_m_K": {"a": 3.5, "b": 3.2, "c": 0.46}, "isotopically_pure_conductivity_W_per_m_K": 2.4, "conductivity_in_100_nm_grains_W_per_m_K": 1.9, "conductivity_by_axis_within_one_100_nm_grain_W_per_m_K": {"a": 2.6, "b": 2.6, "c": 0.35}, "frequency_below_which_heat_is_carried_in_100_nm_grains_cm-1": {"50%": 55, "90%": 208}, "percent_of_heat_by_the_lowest_three_branches_in_100_nm_grains": 65, "lattice_thermal_diffusivity_mm2_per_s": 1.5, "isochoric_heat_capacity_MJ_per_m3_K": 1.58, "heat_carriers": {"median_free_path_nm": 15, "median_speed_km_per_s": 2.1, "median_lifetime_ps": 7.3, "percent_of_heat_capacity_that_carries_half_the_heat": 2.0}, "heat_carriers_along_the_best_direction": {"median_speed_km_per_s": 1.8, "median_lifetime_ps": 8.3, "percent_of_heat_capacity_that_carries_half_the_heat": 1.0}, "heat_carriers_along_the_worst_direction": {"median_speed_km_per_s": 0.99, "median_lifetime_ps": 17, "percent_of_heat_capacity_that_carries_half_the_heat": 0.18}, "frequency_below_which_heat_is_carried_cm-1": {"50%": 47, "90%": 130}, "percent_of_heat_by_frequency_cm-1": {"0 to 25": 22, "25 to 50": 34, "50 to 75": 18, "75 to 100": 8, "100 to 125": 7, "125 to 150": 3, "150 to 175": 0, "175 to 200": 0, "200 to 225": 1, "225 to 250": 2, "over 250": 5}, "percent_of_heat_by_branch": {"1": 14, "2": 28, "3": 30, "4": 4, "5": 3, "6": 2, "7 to 18": 19}, "modes_that_carry_the_most_heat": [{"branch": 3, "at": "q = (1/17, 0, 0)", "equivalent_wavevectors": 2, "frequency_cm-1": 22, "speed_km_per_s": 4.3, "lifetime_ps": 65, "percent_of_heat": 2.8}, {"branch": 2, "at": "q = (1/17, 0, 0)", "equivalent_wavevectors": 2, "frequency_cm-1": 12, "speed_km_per_s": 2.3, "lifetime_ps": 160, "percent_of_heat": 2.0}, {"branch": 2, "at": "q = (0, 1/13, 0)", "equivalent_wavevectors": 2, "frequency_cm-1": 11, "speed_km_per_s": 2.2, "lifetime_ps": 180, "percent_of_heat": 1.9}, {"branch": 3, "at": "q = (0, 1/13, 1/9)", "equivalent_wavevectors": 4, "frequency_cm-1": 26, "speed_km_per_s": 4.6, "lifetime_ps": 22, "percent_of_heat": 1.8}, {"branch": 3, "at": "q = (1/17, 1/13, 1/9)", "equivalent_wavevectors": 8, "frequency_cm-1": 31, "speed_km_per_s": 4.0, "lifetime_ps": 15, "percent_of_heat": 1.7}, {"branch": 3, "at": "q = (0, 1/13, 0)", "equivalent_wavevectors": 2, "frequency_cm-1": 25, "speed_km_per_s": 4.8, "lifetime_ps": 34, "percent_of_heat": 1.7}, {"branch": 2, "at": "q = (1/17, 1/13, 0)", "equivalent_wavevectors": 4, "frequency_cm-1": 21, "speed_km_per_s": 2.9, "lifetime_ps": 51, "percent_of_heat": 1.6}, {"branch": 3, "at": "q = (1/17, 1/13, 0)", "equivalent_wavevectors": 4, "frequency_cm-1": 30, "speed_km_per_s": 4.3, "lifetime_ps": 22, "percent_of_heat": 1.6}], "heat_capacity_weighted_anharmonic_linewidth_percent_of_frequency": 4.0, "that_linewidth_without_four_phonon_scattering_percent": 2.1, "cubic_forces_at_classical_thermal_displacements_percent_of_harmonic": 27, "four_phonon_percent_of_heat_carrying_phonons_scattering": 28, "tunnelling_percent_of_conductivity": 5}, "structure": {"origin_choice": 2, "cell": {"a": 3.926, "b": 5.295, "c": 7.424}, "sites": [["Er", "2a", 0.25, 0.25, 0.153], ["S", "2b", 0.25, 0.75, 0.099], ["Cl", "2b", 0.25, 0.75, 0.6121]], "relaxed_in": "r²SCAN+rVV10", "starting_structure": "a calculated one from the Materials Project"}, "ground_state": {"method": "r²SCAN+rVV10", "program": "our DFT code", "energy_above_hull_meV_per_atom": 0, "magnetic_order_without_4f_moments": "none"}, "notes_on_the_results": {"notes": ["The conductivity would be 58% higher without four-phonon scattering, and 3% lower in the relaxation-time approximation. The rise without four-phonon scattering is more than those collisions' share suggests, partly since it rests on modes with little other scattering, which are sampled coarsely.", "Our own correction for the longest sound waves, which phono3py's mesh samples poorly, gives 8% of the conductivity.", "Tunnelling isn't calculated again for the mean values without four-phonon scattering, with one isotope of each element and in grains, but is held at 0.12 W/(m K).", "By the fitted force constants, the lowest optical mode at Γ is 67 cm⁻¹, moving the atoms mostly along a, with 85% of its kinetic energy on Er and 11% on Cl; and the lowest mode of the waves that double the cell, at q = (0, 0, 1/2), is 20 cm⁻¹, moving the atoms mostly along b, with 82% of its kinetic energy on Er and 15% on S. Under 40 cm⁻¹ the fit can be off by tens of cm⁻¹, and can hide a weak instability.", "At 600 K its phonons are strongly damped. Heat then also shifts their frequencies, which is left out, and can change the value by a third or more.", "A separate calculation of its harmonic spectrum, by frozen waves, found no imaginary mode at its own wavevectors."]}, "run_times": {"this_property": ["Drawing of randomly displaced supercells: 1 s on 4 vCPUs (AMD EPYC).", "Our DFT code, r²SCAN+rVV10 single point, 110 runs: from 7 s (18 atoms, 2×2×2 k-mesh) to 20 s (30 atoms, 6 k-points) on 4 vCPUs (AMD EPYC), summing to 24 min.", "Our DFT code, r²SCAN+rVV10 single point, 50 runs (30 atoms): from 7 s (2×2×2 k-mesh) to 12 s (8 k-points) on 16 vCPUs (AMD EPYC), summing to 7.8 min.", "Our DFT code, r²SCAN DFPT permittivity and Born charges with their ground state (6 atoms, 72 k-points, 192-point k-mesh for the field's response in a reduced basis, 576-point k-mesh for the sum of the electric susceptibility): 88 s on 4 vCPUs (AMD EPYC).", "phono3py and FourPhonon, phonon Boltzmann transport with three-phonon scattering and randomly sampled four-phonon processes, after a fit of force constants to given forces (6 atoms, 1,989 three-phonon q-points): 3.1 min on 16 vCPUs (Intel Xeon).", "Together these used 4.6 vCPU-hours."]}}